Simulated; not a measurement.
{"formula": "CoIrP", "space_group": "F-43m", "property": "surface energy and work function", "of": {"face": "(1 0 0)", "termination": "half a plane of P, with CoIr at 1.34 Å beneath it as cut"}, "method": {"name": "r²SCAN on a slab", "program": "dft", "known_error": "In our r²SCAN tests, work functions were 0.2 eV too low on average and up to 0.7 (37 faces of 16 crystals), and five elements' mean surface energies within 21% of measurement; compounds' are untested."}, "notes": ["The slab has no spin, so any moment that Co would take up at the face is left out.", "The surface stress is rough: in our test on one face of a metal, it went from 0.8 to 1.9 N/m with the mesh and the thickness.", "The cut leaves half of one plane on each side, and a face that ends in a whole plane can have very different values.", "The cut breaks 14.0 Co–Ir (2.67 Å), 14.0 Co–P (2.32 Å) and 14.0 Ir–P (2.32 Å) bonds per nm², for the two new faces together.", "The slab is bare and stoichiometric. A learned potential (PET-OMat) chose its cut and starting positions, from which r²SCAN relaxed it. A reconstruction may have been missed, and no other thickness was tried.", "The values leave out spin–orbit coupling."], "values": {"surface_energy_J_per_m2": 2.2, "work_function_eV": 5.07, "tensile_surface_stress_averaged_over_directions_N_per_m": 1.7, "outer_atoms_move_out_from_slab_middle_A": {"P": -0.32}}, "structure": {"cell": {"a": 5.35}, "sites": [["Co", "4a", 0, 0, 0], ["Ir", "4b", 0.5, 0.5, 0.5], ["P", "4c", 0.25, 0.25, 0.25]], "relaxed_in": "r²SCAN", "starting_structure": "a calculated one from the Alexandria database", "slab": {"atoms": 36, "thickness_A": 16.0, "surface_cell": {"a": 5.35, "b": 5.35, "gamma": 90.0}}}, "ground_state": {"method": "r²SCAN", "program": "dft", "energy_above_hull_meV_per_atom": 0, "magnetic_order": "none"}, "notes_on_the_results": {"notes": ["Another cut of this face gives 2.28 J/m², as the mean of its two sides."]}, "run_times": {"this_property": ["The learned potential PET-OMat, first guess at the structure, which DFT may not use (3 atoms): 5 s on 4 vCPUs (AMD EPYC).", "The learned potential PET-OMat, screening and relaxations of candidate slabs, 4 runs (at most 112 atoms): from 23 s (1 face) to 55 s (7 faces) on 16 vCPUs, summing to 2.1 min.", "r²SCAN relaxation in a fixed cell, 4 runs (cell with vacuum): from 19 s (15 atoms, 100 k-points, 4 steps) to 91 s (36 atoms, 49 k-points, 7 steps) on 16 vCPUs (Intel Xeon), summing to 3.0 min.", "r²SCAN single point, 3 runs (cell with vacuum): from 41 s to 2.9 min (both of those: 36 atoms, 121 k-points) on 16 vCPUs (Intel Xeon), summing to 4.3 min.", "r²SCAN single point, 4 runs: from 56 s (3 atoms, 4,725 k-points) to 2.0 min (3 atoms, 5,775 k-points) on 4 vCPUs (Intel Xeon), summing to 5.8 min.", "Together these used 2.9 vCPU-hours.", "These runs were for 4 cuts of its faces together."]}}